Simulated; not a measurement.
{"material": "amorphous Si₇₃H₁₈O₉ at 2.255 g/cm³", "family": "covalent amorphous films", "design": {"base": "Si", "second": "H", "second_percent": 18, "third": "O", "third_percent": 9, "fourth": null, "fourth_percent": 0, "packing": 99}, "nominal_atomic_percent": {"H": 18.0, "O": 9.0, "Si": 73.0}, "method": "One cell of this glass, which learned potentials quenched from the melt and DFT then relaxed. One cell's values scatter about the glass's. Springs hindered gas molecules from forming while it was hot, and O from bonding to C or H. The density is an input. So fast a quench leaves far more dangling bonds than a real film has, and the composition may really crystallise or unmix. VASP then calculated the cells in r²SCAN+rVV10 at one k-point, without spin. A cell counts as relaxed if no force is over 0.15 eV/Å. A learned potential proposes how the ions follow a strain or a field, and directions in which it slides are pinned. That can leave one cell's modulus a fifth too high. The moduli are Voigt's averages, an upper bound. Neighbours are counted within 0.4 Å of the sum of their covalent radii but not across four-membered rings, and their means are over the atoms other than hydrogen. The mean bond length averages each kind of bond's median, and leaves out bonds to hydrogen. The formation energy is from the elements' crystals and molecules, whose runs had their own cutoff and k-meshes, with no correction. The electrons' responses are plain r²SCAN's. The spectrum is of independent electrons on a finer mesh, with the empty bands raised by HSE06's shift. The index is at 633 nm, from ε∞ in a finite field, with that spectrum's dispersion. A defect's absorption can pull a cell's index below √ε∞.", "check_against_measurements": {"summary": "Against measurements on deposited films, at their measured densities, this method's mean error, and its root-mean-square error in a change, were: Young's modulus 15% high and 31% (9 cases, and 4 with no value); index 31% high and 76% (10 cases, and 7 with no value); dielectric constant κ 4% low and 23% (13 cases, and 1 with no value). Over amorphous materials of all sorts, they were 1% high and 2% for 50 bond lengths, and 1% high and 13% for 53 coordination numbers. The index did no better than predicting no change. No formation energy or thermal conductivity was compared.", "properties": {"Young's modulus": {"bar": "missed, with an error in a change of 31%, against a bar of 22% and 143% for predicting no change", "least_change_taken_as_resolved": "37%"}, "dielectric constant κ": {"bar": "missed, with an error in a change of 23%, against a bar of 15% and 40% for predicting no change", "least_change_taken_as_resolved": "27%"}, "mean bond length": {"bar": "missed, with an error in a change of 2.7% among films, against a bar of 2% and 22% for predicting no change", "least_change_taken_as_resolved": "4%"}, "mean coordination number": {"bar": "missed, with an error in a change of 13% (15% among films), against a bar of 10% and 69% for predicting no change", "least_change_taken_as_resolved": "17%"}}, "failed": {"refractive index": "an error in a change of 76%, against a bar of 3.5% and 18% for predicting no change"}}, "atoms_in_the_cell": {"H": 20, "O": 10, "Si": 81}, "density_g_per_cm3": 2.255, "youngs_modulus_gpa": 96.973, "mean_coordination": 3.791, "mean_bond_length_angstrom": 2.241, "formation_energy_ev_per_atom": -0.189, "pressure_gpa": 3.484, "static_dielectric_constant": 13.294, "refractive_index": 3.641, "bulk_modulus_gpa": 65.611, "shear_modulus_gpa": 38.676, "electronic_dielectric_constant": 10.874, "hse06_gap_between_levels_at_gamma_ev": 0.812, "failures": [], "structure_from_the_learned_potential": {"cubic_cell_side_angstrom": 12.182, "positions_angstrom": {"H": [[3.356, 9.649, 3.589], [0.068, 9.389, 5.988], [1.588, 8.13, 2.95], [10.188, 2.379, 0.635], [2.087, 9.902, 1.756], [7.011, 8.94, 7.385], [10.912, 9.286, 8.445], [11.944, 1.331, 1.847], [0.579, 8.222, 8.015], [2.291, 7.514, 11.041], [9.247, 8.062, 4.153], [11.962, 1.685, 4.373], [3.803, 5.604, 10.649], [1.424, 10.951, 7.9], [1.994, 5.791, 9.625], [2.491, 11.691, 3.336], [2.461, 0.797, 0.195], [1.646, 6.482, 1.246], [10.688, 0.53, 11.207], [1.438, 11.211, 5.51]], "O": [[0.511, 11.334, 0.443], [0.334, 8.708, 0.339], [2.34, 10.626, 10.889], [0.474, 2.728, 11.571], [0.656, 0.453, 10.254], [0.175, 5.344, 11.352], [0.499, 4.249, 1.562], [11.862, 7.515, 10.14], [11.983, 10.136, 10.421], [2.461, 4.416, 12.121]], "Si": [[0.672, 9.967, 1.359], [8.526, 4.825, 3.86], [6.531, 11.546, 8.95], [3.451, 1.458, 1.075], [2.251, 2.824, 8.757], [10.702, 2.129, 2.021], [5.602, 4.106, 11.365], [2.041, 5.079, 8.326], [6.777, 0.633, 7.028], [11.368, 4.251, 2.578], [6.382, 11.174, 1.555], [4.514, 6.776, 2.429], [8.376, 8.95, 6.781], [2.198, 6.837, 2.564], [3.937, 9.021, 4.802], [7.019, 3.71, 2.553], [4.335, 10.629, 6.42], [8.293, 5.665, 8.464], [11.565, 8.735, 11.169], [7.602, 9.117, 10.734], [3.805, 6.299, 7.321], [11.894, 2.572, 5.584], [10.781, 11.866, 6.65], [9.342, 9.539, 1.609], [9.818, 5.902, 2.249], [7.02, 2.783, 0.456], [10.115, 11.345, 4.447], [7.951, 2.425, 6.165], [9.858, 10.215, 7.998], [9.416, 8.284, 11.887], [3.951, 10.643, 10.541], [5.147, 7.522, 0.388], [8.62, 11.731, 1.128], [4.827, 9.91, 8.531], [2.559, 7.383, 5.723], [5.619, 9.697, 12.011], [6.94, 7.141, 9.647], [11.128, 6.48, 5.828], [6.749, 6.099, 11.722], [9.519, 4.577, 10.177], [8.206, 10.08, 4.789], [4.288, 1.776, 8.848], [6.209, 2.965, 9.413], [0.876, 4.174, 0.015], [9.216, 0.434, 11.206], [4.492, 0.809, 6.729], [5.392, 5.093, 6.139], [3.692, 7.071, 10.853], [5.63, 0.152, 3.539], [11.907, 5.098, 7.873], [6.351, 11.244, 5.449], [2.043, 5.502, 4.434], [5.621, 0.949, 0.451], [0.508, 8.086, 6.546], [10.932, 3.114, 8.785], [4.81, 7.634, 8.907], [4.822, 4.475, 2.514], [5.098, 0.402, 10.474], [8.239, 2.537, 10.696], [7.117, 6.269, 5.041], [10.603, 7.618, 3.668], [11.594, 5.91, 10.027], [8.57, 10.951, 9.739], [7.346, 9.322, 2.803], [12.085, 4.678, 4.728], [0.499, 2.076, 10.066], [1.555, 1.851, 6.753], [8.912, 6.752, 6.526], [5.868, 7.918, 3.924], [9.027, 6.005, 0.047], [3.372, 0.707, 3.276], [0.936, 11.796, 6.779], [9.165, 0.784, 3.046], [3.921, 4.112, 4.601], [10.117, 1.924, 6.903], [11.2, 9.787, 3.02], [3.785, 3.681, 0.566], [0.846, 11.233, 11.026], [7.257, 1.85, 3.916], [3.256, 1.995, 5.187], [6.913, 4.045, 7.522]]}}, "structure_relaxed_by_dft": {"cubic_cell_side_angstrom": 12.182, "positions_angstrom": {"H": [[3.373, 9.674, 3.561], [0.097, 9.476, 5.842], [1.556, 8.114, 2.957], [10.175, 2.406, 0.618], [2.077, 9.941, 1.826], [7.034, 8.922, 7.399], [10.916, 9.265, 8.438], [11.906, 1.293, 1.85], [0.515, 8.288, 7.883], [2.446, 7.587, 11.131], [9.05, 8.075, 3.905], [11.918, 1.7, 4.482], [3.76, 5.58, 10.588], [1.412, 11.005, 7.958], [1.918, 5.872, 9.689], [2.429, 11.696, 3.384], [2.438, 0.756, 0.255], [1.638, 6.515, 1.207], [10.679, 0.513, 11.212], [1.477, 11.297, 5.563]], "O": [[0.505, 11.377, 0.486], [0.363, 8.752, 0.36], [2.309, 10.609, 10.925], [0.483, 2.759, 11.631], [0.683, 0.494, 10.294], [0.169, 5.387, 11.428], [0.545, 4.242, 1.626], [0.131, 7.634, 10.146], [11.941, 10.213, 10.457], [2.477, 4.451, 12.135]], "Si": [[0.663, 10.004, 1.402], [8.534, 4.764, 3.887], [6.511, 11.554, 8.929], [3.385, 1.477, 1.137], [2.253, 2.873, 8.835], [10.678, 2.125, 2.003], [5.633, 4.039, 11.384], [1.976, 5.096, 8.304], [6.781, 0.649, 7.003], [11.386, 4.233, 2.61], [6.332, 11.129, 1.503], [4.505, 6.752, 2.439], [8.389, 8.926, 6.764], [2.18, 6.83, 2.541], [3.941, 9.043, 4.785], [7.017, 3.678, 2.574], [4.341, 10.643, 6.435], [8.347, 5.608, 8.461], [11.67, 8.749, 11.146], [7.634, 9.041, 10.694], [3.759, 6.352, 7.329], [11.836, 2.628, 5.663], [10.767, 11.894, 6.655], [9.364, 9.567, 1.478], [9.797, 5.816, 2.189], [7.027, 2.714, 0.5], [10.104, 11.363, 4.433], [7.951, 2.46, 6.129], [9.864, 10.204, 7.985], [9.499, 8.197, 11.792], [3.911, 10.582, 10.569], [5.269, 7.427, 0.417], [8.562, 11.735, 1.083], [4.811, 9.903, 8.548], [2.536, 7.4, 5.682], [5.632, 9.612, 11.986], [6.959, 7.069, 9.603], [11.05, 6.602, 5.62], [6.827, 6.007, 11.68], [9.37, 4.345, 10.206], [8.211, 10.073, 4.781], [4.247, 1.767, 8.906], [6.173, 2.959, 9.376], [0.897, 4.194, 0.076], [9.206, 0.385, 11.168], [4.503, 0.819, 6.797], [5.359, 5.117, 6.145], [3.801, 7.039, 10.865], [5.596, 0.07, 3.533], [11.784, 5.16, 7.933], [6.364, 11.211, 5.455], [2.033, 5.488, 4.417], [5.552, 0.96, 0.476], [0.451, 8.144, 6.412], [10.951, 3.154, 8.9], [4.84, 7.636, 8.896], [4.827, 4.452, 2.525], [5.057, 0.342, 10.496], [8.115, 2.408, 10.678], [7.114, 6.265, 5.026], [10.456, 7.622, 3.535], [0.162, 6.036, 9.938], [8.546, 10.902, 9.718], [7.413, 9.277, 2.772], [12.053, 4.717, 4.765], [0.496, 2.111, 10.123], [1.527, 1.932, 6.796], [8.913, 6.723, 6.507], [5.865, 7.922, 3.91], [9.126, 5.88, 12.12], [3.334, 0.694, 3.332], [0.935, 11.857, 6.834], [9.118, 0.779, 3.019], [3.909, 4.098, 4.611], [10.079, 1.957, 6.998], [11.146, 9.789, 2.992], [3.796, 3.682, 0.562], [0.835, 11.274, 11.07], [7.19, 1.8, 3.898], [3.26, 1.991, 5.254], [6.907, 4.052, 7.505]]}}, "run_times": ["melt and quenches on learned NEPs in LAMMPS, and an anneal on PET-MAD-S 1.6, 6 runs (111 to 112 atoms): 6,945 to 14,576 s each on 4 vCPUs (AMD EPYC).", "r²SCAN+rVV10 relaxation in VASP, 6 runs (111 to 112 atoms): 700 to 1,402 s each on 16 vCPUs (AMD EPYC, Intel Xeon).", "r²SCAN response to a field in VASP, 2 runs (111 to 112 atoms): 2,200 to 2,841 s each on 16 vCPUs (AMD EPYC).", "r²SCAN+rVV10 force constants in VASP, 2 runs (111 to 112 atoms): 754 to 1,634 s each on 16 vCPUs (AMD EPYC).", "r²SCAN+rVV10 elastic constants in VASP, 6 runs (111 to 112 atoms): 1,068 to 1,833 s each on 16 vCPUs (AMD EPYC, Intel Xeon).", "HSE06 levels in VASP, 4 runs (111 to 112 atoms): 145 to 1,057 s each on 16 vCPUs (AMD EPYC, Intel Xeon).", "r²SCAN optical spectrum in VASP, 4 runs (111 to 112 atoms): 513 to 1,178 s each on 16 vCPUs (AMD EPYC, Intel Xeon).", "r²SCAN response to a field in VASP, with no result, 2 runs: 94 to 95 s each on 16 vCPUs (AMD EPYC)."]}